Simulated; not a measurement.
{"formula": "In7Cr9S24", "space_group": "Cm", "property": "Bader charges", "method": {"name": "r²SCAN, with Bader's analysis of the density", "program": "our DFT code", "known_error": "In our tests on over 100 crystals, our DFT code's and VASP's mean charges of an element differed by 0.01 e in the median, and by about 0.3 e at most, in perchlorates, where our DFT code's match a calculation with all the electrons."}, "notes": ["Sites are numbered by element in the order of the structure's list, and are given only where an element's atoms differ by 0.05 e or more.", "A Bader charge is not an oxidation state: in a salt it's usually smaller, and in an alloy it also counts how the atoms share the space.", "Our own script averages the atoms' charges, and gives any maximum of the density on a bond between two like atoms of a non-metal or metalloid to those atoms.", "The remaining notes are on the crystal's structure and ground state.", "r²SCAN can choose the wrong magnetic order, or give one to a crystal that really has none."], "caution": "The crystal's structure or ground state is in some doubt; see the notes after the results.", "structure": {"cell": {"a": 12.611, "b": 22.011, "c": 7.273, "beta": 124.75}, "sites": [["In", "2a", 0, 0, 0], ["In", "2a", 0.2465, 0, 0.7464], ["In", "2a", 0.612, 0, 0.8876], ["In", "4b", 0.245, 0.3329, 0.7427], ["In", "4b", 0.3607, 0.2421, 0.3553], ["Cr", "2a", 0.6253, 0, 0.367], ["Cr", "4b", 0.1271, 0.165, 0.3663], ["Cr", "4b", 0.1273, 0.1659, 0.8798], ["Cr", "4b", 0.3671, 0.0863, 0.3571], ["Cr", "4b", 0.37, 0.4176, 0.3733], ["S", "2a", 0.3671, 0, 0.575], ["S", "2a", 0.3882, 0, 0.1588], ["S", "2a", 0.859, 0, 0.5851], ["S", "2a", 0.8689, 0, 0.1507], ["S", "4b", 0.1029, 0.4236, 0.5941], ["S", "4b", 0.1059, 0.0913, 0.6051], ["S", "4b", 0.1147, 0.2376, 0.1123], ["S", "4b", 0.118, 0.2379, 0.6135], ["S", "4b", 0.1359, 0.0917, 0.1292], ["S", "4b", 0.1405, 0.42, 0.1624], ["S", "4b", 0.3555, 0.1577, 0.5896], ["S", "4b", 0.3559, 0.1591, 0.1071], ["S", "4b", 0.3868, 0.3391, 0.1577], ["S", "4b", 0.3892, 0.3373, 0.6151]], "relaxed_in": "r²SCAN", "starting_structure": "a calculated one from the Materials Project"}, "values": {"mean_charges_e": {"In": 1.39, "Cr": 1.42, "S": -0.94}, "charges_of_unlike_sites_e": {"In1": 1.35, "In2": 1.37, "In3": 1.44, "In4": 1.38, "In5": 1.42, "S1": -0.97, "S2": -0.97, "S3": -0.97, "S4": -0.98, "S5": -0.97, "S6": -0.98, "S7": -0.89, "S8": -0.95, "S9": -0.95, "S10": -0.88, "S11": -0.88, "S12": -0.88, "S13": -0.97, "S14": -0.96}, "mean_basin_volumes_Å3": {"In": 17.4, "Cr": 9.8, "S": 25.8}}, "ground_state": {"method": "r²SCAN", "program": "our DFT code", "energy_above_hull_meV_per_atom": 6, "magnetic_order": "antiferromagnetic"}, "notes_on_the_results": {"notes": ["The remaining notes are on the crystal's structure and ground state.", "Without a U, the gap in r²SCAN of a compound with moments on an open d shell can be several times too narrow."]}, "run_times": {"this_property": ["Our DFT code, r²SCAN single point with Bader charges (80 atoms, 24 k-points, spin-polarised): 16 min on 16 vCPUs (AMD EPYC)."]}}